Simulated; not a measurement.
{"formula": "BaCrO4", "space_group": "Pnma", "property": "Seebeck coefficient against doping and temperature", "of": {"carriers": "holes"}, "method": {"name": "Boltzmann equation at a constant relaxation time, on r²SCAN's bands with spin–orbit coupling", "program": "The DFT code and BoltzTraP2 26.3.1", "known_error": "In our only tests with gaps over 1 eV in r²SCAN, on three oxides and TiCoSb, whose gaps reach 2.2 eV, it fell short of all 14 measured coefficients, typically by a third. Our checks add no k-points between the lines that a note describes, so a value can occasionally be off by several times what they show, above all where many bands cross near an edge, as in a supercell."}, "notes": ["Each mass is that of one parabolic band with as many holes and the same conductivity or Seebeck coefficient.", "The values without an axis are for grains of all orientations side by side.", "While one sign of carrier conducts, the coefficient depends on how the relaxation time changes with energy, and not on its length. The second set of values has scattering in proportion to the density of states, which in doped crystals missed measurements by more, nearly always falling short, and sometimes had the wrong sign.", "Doping only moves the Fermi level in the static crystal's bands, which is crude at 10²¹ per cm³. Phonon drag and polarons are left out, and whether the crystal can be so doped or so heated isn't calculated.", "The remaining notes are on the crystal's structure and ground state.", "In a chromate or an alkali metal's vanadate, the gap in r²SCAN can be too wide, as four were by 15 to 23% in our tests."], "caution": "Some of these results are doubtful; see the notes after them.", "values": {"net_doping_per_cm3": [1e+18, 1e+19, 1e+20, 1e+21], "seebeck_coefficient_microvolt_per_K": {"300 K": [738, 540, 342, 151], "600 K": [826, 628, 430, 236], "900 K": [877, 679, 480, 285]}, "seebeck_coefficient_with_scattering_by_density_of_states_microvolt_per_K": {"300 K": [698, 499, 301, 108], "600 K": [781, 583, 385, 191], "900 K": [841, 642, 444, 250]}, "seebeck_coefficient_by_axis_microvolt_per_K": {"a": {"300 K": [742, 543, 347, 166], "600 K": [866, 667, 470, 280], "900 K": [null, null, null, null]}, "b": {"300 K": [746, 547, 349, 155], "600 K": [824, 625, 427, 232], "900 K": [870, 672, 474, 277]}, "c": {"300 K": [715, 517, 319, 135], "600 K": [820, 622, 424, 234], "900 K": [877, 679, 481, 286]}}, "conductivity_over_relaxation_time_1e18_per_ohm_m_s": {"300 K": [0.0056, 0.056, 0.55, 4.7], "600 K": [0.0032, 0.032, 0.32, 2.9], "900 K": [0.0023, 0.023, 0.23, 2.2]}, "conductivity_over_relaxation_time_by_axis_1e18_per_ohm_m_s": {"a": {"300 K": [0.0011, 0.011, 0.1, 0.87], "600 K": [0.00073, 0.0073, 0.073, 0.7], "900 K": [null, null, null, null]}, "b": {"300 K": [0.012, 0.12, 1.1, 10], "600 K": [0.0068, 0.068, 0.68, 6.2], "900 K": [0.0049, 0.049, 0.48, 4.6]}, "c": {"300 K": [0.0041, 0.041, 0.4, 3.0], "600 K": [0.0021, 0.021, 0.21, 1.9], "900 K": [0.0015, 0.015, 0.15, 1.4]}}, "fermi_level_below_the_valence_band_top_eV": {"300 K": [-0.17, -0.11, -0.05, 0.02], "600 K": [-0.4, -0.28, -0.16, -0.04], "900 K": [-0.65, -0.47, -0.29, -0.11]}, "conductivity_mass_in_electron_masses": {"300 K": [5.1, 5.1, 5.1, 6.1], "600 K": [8.7, 8.8, 8.8, 9.6], "900 K": [12, 12, 12, 13]}, "seebeck_mass_in_electron_masses": {"300 K": [6.6, 6.6, 6.6, 6.2], "600 K": [6.6, 6.6, 6.6, 6.5], "900 K": [6.5, 6.5, 6.5, 6.5]}, "highest_power_factor_over_relaxation_time_1e10_W_per_m_K2_s": {"300 K": 11, "600 K": 16, "900 K": 18}, "doping_at_that_power_factor_per_cm3": {"300 K": 7e+20, "600 K": 1e+21, "900 K": 1e+21}, "seebeck_coefficient_at_that_power_factor_microvolt_per_K": {"300 K": 182, "600 K": 236, "900 K": 285}, "gap_of_these_bands_eV": 3.24}, "structure": {"cell": {"a": 9.104, "b": 5.534, "c": 7.335}, "sites": [["Ba", "4c", 0.1836, 0.25, 0.1558], ["Cr", "4c", 0.058, 0.25, 0.6938], ["O", "4c", 0.1824, 0.25, 0.5335], ["O", "4c", 0.3908, 0.25, 0.8858], ["O", "8d", 0.0815, 0.0092, 0.8222]], "relaxed_in": "r²SCAN", "starting_structure": "a calculated one from the Materials Project"}, "ground_state": {"method": "r²SCAN", "program": "dft", "energy_above_hull_meV_per_atom": 0, "magnetic_order": "none"}, "notes_on_the_results": {"notes": ["The holes are so heavy that they may hop rather than move in bands, which the calculation assumes.", "The bands have a gap of 3.24 eV, against a gap of 3.24 eV without spin–orbit coupling.", "Within 0.3 eV of their top, the valence bands have maxima at the zone-boundary point k = (0.5, 0, 0.5) (one valley, shared by 2 bands), at the zone-boundary point k = (0, 0, 0.5) (one valley, shared by 2 bands, 0.11 eV lower), at a point near k = (0, 0.06, 0.21) (one valley, 0.14 eV lower), at the zone-boundary point k = (0.5, 0.5, 0) (one valley, shared by 2 bands, 0.16 eV lower) and further off at other points. Here k is in the reciprocal axes of the conventional cell. Valleys with a barrier of under 15 meV between them count as one. Where two bands cross, the interpolation can make the crossing look like a valley.", "The sums count the calculated bands' states within 1.2 eV of the band edges, with BoltzTraP2's limit on the Fermi function's argument (fd._FD_XMAX) set to 60. For the second set, our script finds the mean squared velocity at each energy in bins of 0.005 meV, on up to eight randomly shifted k-meshes.", "BoltzTraP2 interpolated the bands from 288 k-points that symmetry leaves distinct, and misses further points near the edges by about 2 meV. The crystal's lattice planes lie up to 9.1 Å apart, so each k-point near a band edge was put on a line of 16 across the zone, at right angles to those planes. As a check, the sums were repeated with lines of half as many, and with a Fourier series that is smoother from one line to the next, each time with other random shifts. That changes the given tables of Seebeck coefficients and conductivities by 5% or less, with a coefficient's size taken as at least 86 μV/K and at most 500. Any that it changes by over 5%, or doesn't give, is null, as is an axis's coefficient wherever its conductivity is. So is any mass or power factor that rests on one, or itself changes by over 10%, or whose best doping isn't settled.", "The highest power factor is sought among the dopings of 10¹⁷ to 10²¹ per cm³ that give the coefficient the carriers' own sign, and leave the Fermi level within 0.5 eV of the gap. At 600 and 900 K it is still rising at one of those limits."]}, "run_times": {"this_property": ["r²SCAN+SOC single point with band energies, 2 runs (24 atoms, 24 k-points): 17 s (bands at 30 k-points) and 43 s (bands at 52 k-points) on 16 vCPUs (AMD EPYC).", "r²SCAN+SOC single point with band energies, 2 runs (24 atoms, 24 k-points, bands at 120 k-points): 1.8 to 2.6 min each on 16 vCPUs (Intel Xeon).", "BoltzTraP2, band interpolation and Boltzmann transport, 3 runs (24 atoms, 24 bands): from 17 s (160 irreducible k-points) to 25 s (288 irreducible k-points) on 4 vCPUs (AMD EPYC), summing to 63 s.", "BoltzTraP2, band interpolation and search for valleys (24 atoms, 24 bands, 54 irreducible k-points): 3 s on 4 vCPUs (AMD EPYC).", "Together these used 90 vCPU-minutes."]}}